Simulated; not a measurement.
{"formula": "Y4Pd2O", "space_group": "I4/mmm", "property": "plasma frequency and Fermi velocity", "method": {"name": "r²SCAN", "program": "The DFT code and BoltzTraP2 26.3.1", "known_error": "In our tests on 28 metals, its plasma frequencies missed the measured ones by 13% in the median and were mostly too high, most of all in the magnets Fe and FeSn, at 1.7 and 2.6 times the measured."}, "notes": ["BoltzTraP2 interpolated the bands from 2100 irreducible k-points. The sums over the Fermi surface are at 300 K, without spin–orbit coupling. The plasma frequency is Drude's, unscreened. All electrons are taken to have one mean free path λ, which isn't calculated. Correlations that make electrons heavier are left out.", "These are the figures of the magnetic order that is given, and can change much with that order."], "structure": {"cell": {"a": 4.66, "c": 14.262}, "sites": [["Y", "4c", 0, 0.5, 0], ["Y", "4e", 0, 0, 0.1836], ["Pd", "4e", 0, 0, 0.3731], ["O", "2a", 0, 0, 0]], "relaxed_in": "r²SCAN", "starting_structure": "a calculated one from the Alexandria database"}, "values": {"plasma_frequency_eV": 2.09, "rms_fermi_velocity_1e5_m_per_s": 3.0, "resistivity_times_mean_free_path_1e-16_ohm_m2": 39.2, "lowest_plasma_frequency_eV": 1.11, "highest_plasma_frequency_eV": 2.43, "resistivity_times_mean_free_path_along_best_axis_1e-16_ohm_m2": 30.1, "resistivity_times_mean_free_path_along_worst_axis_1e-16_ohm_m2": 100}, "ground_state": {"method": "r²SCAN", "program": "dft", "energy_above_hull_meV_per_atom": 95, "magnetic_order": "antiferromagnetic"}, "notes_on_the_results": {"notes": ["The plasma frequency is 2.43 eV in the ab plane and 1.11 along c, with a root mean square of 2.09. On their own k-mesh, these sums have 0.41 states per eV and atom at the Fermi level.", "The resistivity times λ is 30.1 × 10⁻¹⁶ Ω m² in the ab plane and 100 along c, with a harmonic mean of 39.2.", "The remaining notes are on the crystal's structure and ground state.", "Another structure of this formula, one from Alexandria in space group P2_1/m, lies 40 meV per atom below the crystal.", "Each spin is spread over several atoms or lies between them. The spin density's absolute value adds up to 1.43 μB per formula unit, and the moments within atomic spheres, without their signs, to 0.23. The state that counts as parallel spins has a net moment of 0.86 μB per formula unit. DFT often gives a metal weak moments that the real one lacks, so this one's may not be real."]}, "run_times": {"this_property": ["r²SCAN single point with band energies, 2 runs (14 atoms, 288 k-points, spin-polarised): 4.9 min (bands at 125 k-points) and 5.2 min (bands at 58 k-points) on 4 vCPUs (Intel Xeon).", "r²SCAN single point with band energies, 11 runs (14 atoms, 288 k-points, spin-polarised): from 57 s (bands at 308 k-points) to 2.8 min (bands at 525 k-points) on 16 vCPUs (Intel Xeon), summing to 20 min.", "BoltzTraP2, band interpolation and Boltzmann transport, 5 runs (14 atoms, 16 bands): from 5 s (58 irreducible k-points) to 39 s (2,100 irreducible k-points) on 4 vCPUs (AMD EPYC), summing to 68 s.", "Together these used 6.1 vCPU-hours."]}}